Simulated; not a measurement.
{"formula": "Ti2TaNb", "space_group": "Cmcm", "property": "Bader charges", "method": {"name": "r²SCAN, with Bader's analysis of the density", "program": "our DFT code", "known_error": "In our tests on over 100 crystals, our DFT code's and VASP's mean charges of an element differed by 0.01 e in the median, and by about 0.3 e at most, in perchlorates, where our DFT code's match a calculation with all the electrons."}, "notes": ["A Bader charge is not an oxidation state: in a salt it's usually smaller, and in an alloy it also counts how the atoms share the space.", "Our own script averages the atoms' charges, and gives any maximum of the density on a bond between two like atoms of a non-metal or metalloid to those atoms.", "Electrons between the atoms, as in an electride, count as an atom's unless the density has a maximum there.", "The values leave out spin–orbit coupling.", "The remaining notes are on the crystal's structure and ground state.", "r²SCAN can give a metal moments that are too large, or that the real one lacks, and can choose the wrong order."], "caution": "The crystal's structure or ground state is in some doubt; see the notes after the results.", "structure": {"cell": {"a": 9.525, "b": 8.85, "c": 3.361}, "sites": [["Ti", "8g", 0.2518, 0.1249, 0.25], ["Ta", "4c", 0, 0.3722, 0.25], ["Nb", "4c", 0, 0.8785, 0.25]], "relaxed_in": "r²SCAN", "starting_structure": "a calculated one from the Alexandria database"}, "values": {"mean_charges_e": {"Ti": 0.7, "Ta": -0.83, "Nb": -0.58}, "mean_basin_volumes_Å3": {"Ti": 13.4, "Ta": 22.9, "Nb": 21.1}}, "ground_state": {"method": "r²SCAN", "program": "our DFT code", "energy_above_hull_meV_per_atom": 60, "magnetic_order": "ferromagnetic"}, "notes_on_the_results": {"notes": ["The remaining notes are on the crystal's structure and ground state.", "Another structure of this formula, one from OQMD in space group F-43m, lies 17 meV per atom below the crystal."]}, "run_times": {"this_property": ["Our DFT code, r²SCAN single point with Bader charges (8 atoms, 640 k-points, spin-polarised): 40 s on 16 vCPUs (AMD EPYC)."]}}